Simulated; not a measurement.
{"formula": "TmCoSn", "space_group": "Pnma", "property": "magnetic ground state among collinear orders", "method": {"name": "r²SCAN", "program": "our DFT code", "known_error": "On metals of V to Ni other than oxides and halides in our tests, it told rightly whether a magnet has a net moment or is an antiferromagnet in 82 of 96, made strong magnets' net moments 14% too large on average, and gave moments to 13 of 22 that have no magnetic order. Its competing phases and elements may have used one too. Put on one zero, their energies agreed within 0.13 meV per atom in nine of ten, but about one magnetic run in fifty ended in another state."}, "notes": ["The moments are spins alone, and a site's is that within a sphere whose radius is about 0.4 of its atom's shortest bond.", "The values with spin–orbit coupling rest on a further run, with no atom moved and the spins started along c. All the others leave it out. That run, and the one without it on the same k-points, are VASP's in r²SCAN, since our DFT code can't add it with our PAW files that hold 4f electrons in the core. VASP's hold them there too.", "Tm is calculated as trivalent, with its 4f electrons held in the core, so their moment and levels are left out. Its PAW file is pslibrary's, regenerated with an added f projector that was set by agreement with VASP.", "r²SCAN puts the magnetic metals Cr, Fe and Co too low in energy beside many of their compounds, so one that has been made can seem unstable, most of all where that element is among its competing phases.", "The ground state's values with spin–orbit coupling are our DFT code's without it, plus the changes that VASP finds in r²SCAN, since our DFT code can't add it with our PAW files that hold 4f electrons in the core.", "r²SCAN can give a metal moments that are too large, or that the real one lacks, and can choose the wrong order."], "caution": "Some of these results are doubtful; see the notes after them.", "structure": {"cell": {"a": 7.197, "b": 4.545, "c": 7.403}, "sites": [["Tm", "4c", 0.0227, 0.25, 0.2146], ["Co", "4c", 0.3418, 0.25, 0.9345], ["Sn", "4c", 0.2118, 0.25, 0.6024]], "relaxed_in": "r²SCAN", "starting_structure": "a calculated one from the Materials Project"}, "values": {"magnetic_order_without_4f_moments": "antiferromagnetic", "kind_of_order_is_decided_in_this_method": true, "net_moment_without_4f_moments_μB_per_formula_unit": 0.0, "site_moments_without_4f_moments_μB": {"Co": [1.54, -1.54]}, "with_spin_orbit": {"sizes_of_spin_moments_without_4f_moments_μB": {"Co": 1.55}}, "without_it_on_the_same_k_points": {"sizes_of_spin_moments_without_4f_moments_μB": {"Co": 1.55}}, "list_of_orders": [{"order": "the ground state's order (spins opposed in none of the Co–Co pairs at 3.35 Å, half at 4.53 Å, all at 4.57 Å and all at 5.95 Å)", "energy_meV_per_magnetic_atom": -58}, {"order": "spins opposed in half of the Co–Co pairs at 3.35 Å, all at 4.53 Å, half at 4.57 Å and all at 5.95 Å", "energy_meV_per_magnetic_atom": -52}, {"order": "spins opposed in half of the Co–Co pairs at 3.35 Å, 3/4 at 4.53 Å, half at 4.57 Å and half at 5.95 Å", "energy_meV_per_magnetic_atom": -46}, {"order": "spins opposed in half of the Co–Co pairs at 3.35 Å, all at 4.53 Å, half at 4.57 Å and none at 5.95 Å", "energy_meV_per_magnetic_atom": -46}, {"order": "parallel spins", "energy_meV_per_magnetic_atom": 0}, {"order": "spins opposed in all of the Co–Co pairs at 3.35 Å, none at 4.53 Å, all at 4.57 Å and none at 5.95 Å", "energy_meV_per_magnetic_atom": 25}]}, "ground_state": {"method": "r²SCAN", "program": "our DFT code", "energy_above_hull_meV_per_atom": 14}, "notes_on_the_results": {"notes": ["By their coarse meshes of k-points, the list's energies can be several meV off.", "Learned potentials relaxed some other structures of this formula and put them higher, and DFT didn't calculate them, so one may still be lower.", "Spins are parallel out to 3.36 Å, and opposed in all of the Co–Co pairs at 4.52 Å and in 2/3 at 4.54 Å. The spins form (100) layers 1.3 to 2.3 Å apart, two up and two down.", "This is the lowest state found from 14 collinear starts. The list's distances and energies, per Co, are from rougher runs with fewer k-points, on the structure relaxed from parallel spins. With the two compared states relaxed and with the full k-points, this state lies 64 meV per Co below parallel spins. The list leaves out further states, from −45 up.", "By our own fit to the orders' energies, the couplings compete. So a non-collinear order, which this search leaves out, is likely to be lower."]}}